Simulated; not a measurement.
{"formula": "Mg3Fe2Ga", "space_group": "Fd-3m", "property": "relaxed structure and formation energy", "method": {"name": "r²SCAN", "program": "dft", "known_error": "On magnetic metals in our tests, it missed measured formation enthalpies by 0.08 eV per atom and volumes by 2% on average. Its competing phases and elements may have used any of our builds. Put on one zero, their energies agreed within 0.13 meV per atom in nine of ten, but about one magnetic run in fifty ended in another state."}, "notes": ["A learned potential took the relaxation's first steps, and DFT finished it. No distortion of lower symmetry was looked for, except any that an order of spins or orbitals brings, so the crystal may be unstable against one.", "The hull is built from a list of measured and predicted phases of these elements, in the same method. Most of those were relaxed by a learned potential and then loosely by DFT, which in a few left the potential's cell as it was.", "In our tests the cohesive energies of 22 transition metals missed by 0.4 eV per atom on average, and a compound carries its elements' errors in proportion.", "The states at the Fermi level are averaged over about 0.1 eV.", "The formation energy is relative to hcp Mg, ferromagnetic bcc Fe and α-Ga.", "Our list of phases has no other structure of this formula, so none was compared.", "r²SCAN puts the magnetic metals Cr, Fe and Co too low in energy beside many of their compounds, so one that has been made can seem unstable, most of all where that element is among its competing phases. In our tests, the formation energies of CoSb, Co₂P, Zr₂Co, HfCo₂, FeGe, FeSi and Cr₃Si lay about 0.1 to 0.2 eV per atom above measured ones, but those of Pt's alloys with Cr or Fe (CrPt₃, FePt, FePt₃ and Fe₃Pt) lay about as far below.", "r²SCAN can give a metal moments that are too large, or that the real one lacks, and can choose the wrong order."], "caution": "Some of these results are doubtful; see the notes after them.", "structure": {"origin_choice": 2, "cell": {"a": 11.845}, "sites": [["Mg", "48f", 0.431, 0.125, 0.125], ["Fe", "32e", 0.1985, 0.1985, 0.1985], ["Ga", "16c", 0, 0, 0]], "relaxed_in": "r²SCAN", "before_relaxation": {"source": "a guess, made by putting other elements into another crystal's structure, and relaxing or resizing it with learned potentials", "space_group": "Fd-3m", "origin_choice": 2, "cell": {"a": 11.798}, "sites": [["Mg", "48f", 0.4316, 0.125, 0.125], ["Fe", "32e", 0.1988, 0.1988, 0.1988], ["Ga", "16c", 0, 0, 0]]}}, "values": {"formation_energy_eV_per_atom": -0.043, "energy_above_hull_meV_per_atom": 43, "cohesive_energy_eV_per_atom": 2.93, "band_gap_eV": 0.0, "states_at_fermi_level_per_eV_per_atom": 0.39, "unenhanced_sommerfeld_coefficient_mJ_per_K2_per_mol_of_atoms": 0.92, "density_g_per_cm3": 4.07, "volume_Å3_per_atom": 17.31, "magnetic_order": "antiferromagnetic", "kind_of_order_is_decided_in_this_method": true, "net_moment_μB_per_formula_unit": 0.0, "dimensions_of_bonding": 3, "is_polar": false, "nearest_neighbours_Å": {"Fe–Fe": 2.46, "Fe–Ga": 2.5, "Mg–Fe": 2.96}, "neighbours": {"Mg": "4 Fe (2 at 2.96 and 2 at 3.02 Å), 2 Ga at 3.00 Å and 8 Mg (4 at 3.11 and 4 at 3.25 Å)", "Fe": "3 Fe at 2.46 Å, 3 Ga at 2.50 Å and 6 Mg (3 at 2.96 and 3 at 3.02 Å) [icosahedron]", "Ga": "6 Fe at 2.50 Å and 6 Mg at 3.00 Å [icosahedron]"}, "lowest_mixture_of_other_formulas": [{"formula": "Fe5Ga", "space_group": "C2/m", "share_of_atoms": 0.4, "formation_energy_eV_per_atom": -0.09, "structure_is_by_analogy": true}, {"formula": "Mg5Ga2", "space_group": "Ibam", "share_of_atoms": 0.35, "formation_energy_eV_per_atom": -0.142, "structure_is_from": "the Materials Project"}, {"formula": "Mg", "share_of_atoms": 0.25}], "energy_above_that_mixture_meV_per_atom": 43}, "notes_on_the_results": {"notes": ["The relaxed crystal is itself among the listed phases, one built by analogy with a form of Mg₃Ni₂Ga.", "In its magnetic order, a distortion strains the crystal by up to 0.7% and shifts atoms by up to 0.02 Å, which is averaged out in the structure that is given."]}, "run_times": {"relaxation_and_ground_state": ["The learned potential PET-OMat, first guess at the structure, which DFT may not use (24 atoms): 6 s on 4 vCPUs (AMD EPYC).", "r²SCAN single point, 2 runs (24 atoms): 17 s (5×5×5 k-mesh, light settings) and 20 s (3×3×3 k-mesh, spin-polarised) on 4 vCPUs (Intel Xeon).", "r²SCAN single point, 25 runs (spin-polarised): from 6 s (24 atoms, 108 k-points, light settings) to 96 s (24 atoms, 5×5×5 k-mesh, light settings) on 16 vCPUs, summing to 14 min.", "r²SCAN relaxation, 4 runs (spin-polarised): from 21 s (24 atoms, 5×5×5 k-mesh, 5 steps) to 2.9 min (48 atoms, 49 k-points, 10 steps) on 16 vCPUs (Intel Xeon), summing to 6.1 min.", "r²SCAN single point with band energies (48 atoms, 108 k-points, bands at 35 k-points, spin-polarised): 54 s on 16 vCPUs (AMD EPYC).", "Together these used 5.7 vCPU-hours."]}}